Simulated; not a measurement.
{"formula": "AgCrBr4", "space_group": "P2/m", "property": "band gap", "method": {"name": "HSE06, without phonons or spin–orbit coupling", "program": "dft", "known_error": "In our tests on 44 magnetic insulators of 3d metals, HSE06 missed the measured gap, mostly an edge of absorption, by 0.7 eV on average, and was usually too wide."}, "notes": ["Whether the gap is direct is judged in the zone of the magnetic cell, which is twice as large as the crystal's primitive cell and folds its bands.", "The remaining notes are on the crystal's structure and ground state.", "r²SCAN+U+rVV10 can choose the wrong magnetic order, or give one to a crystal that really has none."], "caution": "The crystal's structure or ground state is in some doubt; see the notes after the results.", "values": {"band_gap_eV": 1.68, "gap_type": "indirect", "least_direct_gap_eV": 1.96, "sizes_of_the_largest_moments_within_atomic_spheres_μB": {"Cr": 2.95}}, "structure": {"cell": {"a": 6.026, "b": 3.729, "c": 7.035, "beta": 89.09}, "sites": [["Ag", "1a", 0, 0, 0], ["Cr", "1f", 0, 0.5, 0.5], ["Br", "2m", 0.238, 0, 0.6364], ["Br", "2n", 0.2468, 0.5, 0.2079]], "relaxed_in": "r²SCAN+U+rVV10 (U = 1 eV on Cr)", "starting_structure": "a calculated one from the Alexandria database"}, "ground_state": {"method": "r²SCAN+U+rVV10", "program": "dft", "energy_above_hull_meV_per_atom": 54, "band_gap_eV": 0.7, "magnetic_order": "antiferromagnetic", "kind_of_order_is_decided_in_this_method": false}, "notes_on_the_results": {"notes": ["The remaining notes are on the crystal's structure and ground state.", "The magnetic order is undecided, since the lowest states are too close to rank with confidence.", "The gap depends on the order: in r²SCAN+U+rVV10 and on the same k-points, another state, with a net moment of 3.0 μB per formula unit, has a gap that is 0.09 eV narrower."]}, "run_times": {"this_property": ["HSE06 single point with band energies (12 atoms, 24 k-points, bands at 8 k-points, spin-polarised): 36 s on 16 vCPUs (Intel Xeon)."]}}